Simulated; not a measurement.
{"formula": "Ca2CuZn2P3", "space_group": "P6_3/mmc", "property": "surface energy and band edges", "of": {"face": "(1 0 -1 2)", "termination": "half a plane of Ca, with Cu (out of CuP2) at 0.50 Å, 2 P (out of CuP2) at 1.63 Å, Zn at 1.87 Å, half a plane of Ca at 2.10 Å and Zn at 2.43 Å beneath it as cut"}, "method": {"name": "r²SCAN on a slab, with HSE06 for the band edges that are marked so", "program": "dft", "known_error": "In our tests on ten faces, ionisation energies were on average 0.4 eV off in HSE06 and 0.8 in r²SCAN, and up to 1.1 and 1.7 too low (MgO), and seven faces' affinities 0.3 and 0.4 eV off on average, and up to 0.9 and 1.2; the surface energy is untested."}, "notes": ["The band edges given are the crystal's own.", "The surface stress is rough: in our test on one face of a metal, it went from 0.8 to 1.9 N/m with the mesh and the thickness.", "The cut isn't flat, but goes round some atoms.", "The cut breaks 11.0 Ca–P (2.93 to 3.04 Å), 4.4 Zn–P (2.42 Å) and 2.2 Cu–P (2.32 Å) bonds per nm², besides 2.2 Zn–Zn (2.95 Å) contacts, for the two new faces together.", "The slab is bare and stoichiometric. A learned potential (PET-OMat) chose its cut and starting positions, from which r²SCAN relaxed it, with its middle held. A reconstruction may have been missed."], "caution": "Some of these results are doubtful; see the notes after them.", "structure": {"cell": {"a": 4.015, "c": 21.465}, "sites": [["Ca", "4e", 0, 0, 0.1586], ["Cu", "2c", "1/3", "2/3", 0.25], ["Zn", "4f", "1/3", "2/3", 0.5424], ["P", "2d", "1/3", "2/3", 0.75], ["P", "4f", "1/3", "2/3", 0.0749]], "relaxed_in": "r²SCAN", "starting_structure": "a measured one from the Crystallography Open Database", "slab": {"atoms": 96, "thickness_A": 19.8, "surface_cell": {"a": 4.01, "b": 22.56, "gamma": 90.0}}}, "values": {"surface_energy_J_per_m2": 0.96, "ionisation_energy_eV": 2.71, "electron_affinity_eV": 2.28, "ionisation_energy_hse06_eV": 2.83, "electron_affinity_hse06_eV": 1.95, "work_function_eV": 2.88, "gap_at_face_eV": 0.0, "tensile_surface_stress_averaged_over_directions_N_per_m": -0.2, "outer_atoms_move_out_from_slab_middle_A": {"Ca": -0.29}}, "ground_state": {"method": "r²SCAN", "program": "dft", "energy_above_hull_meV_per_atom": 0, "magnetic_order": "none"}, "notes_on_the_results": {"notes": ["The face has states of its own at the Fermi level. Moments or a larger reconstruction could open a gap and lower the energy.", "In the slab's middle the Fermi level lies 0.2 eV under the crystal's gap. In a thick crystal, charge would pass between the face and the inside and bend the bands, so the ionisation energy and the affinity may be too low by about as much.", "HSE06 was run on a mesh that is coarse for a slab with no gap, so its band edges are less sure.", "The remaining notes are on the crystal's structure and ground state.", "In r²SCAN, a gap as narrow as this crystal's is often half the real one, or less."]}, "run_times": {"this_property": ["The learned potential PET-OMat, first guess at the structure, which DFT may not use (16 atoms): 7 s on 4 vCPUs (AMD EPYC).", "The learned potential PET-OMat, screening and relaxations of candidate slabs, 3 runs (at most 128 atoms): from 46 s (1 face) to 6.2 min (14 faces) on 16 vCPUs (AMD EPYC), summing to 8.7 min.", "r²SCAN relaxation in a fixed cell, 2 runs (36 k-points, cell with vacuum): 21 s (16 atoms, 4 steps) and 31 s (32 atoms, 2 steps) on 4 vCPUs (Intel Xeon).", "r²SCAN relaxation in a fixed cell, 5 runs (cell with vacuum): from 58 s (64 atoms, 6 k-points, 6 steps) to 3.1 min (96 atoms, 18 k-points, 5 steps) on 16 vCPUs, summing to 10 min.", "r²SCAN single point, 5 runs: from 5 s (16 atoms, 16 k-points, cell with vacuum) to 33 s (16 atoms, 170 k-points) on 4 vCPUs, summing to 99 s.", "r²SCAN single point, 7 runs: from 18 s (64 atoms, 5 k-points, cell with vacuum) to 3.2 min (144 atoms, 10 k-points, cell with vacuum) on 16 vCPUs, summing to 12 min.", "r²SCAN single point with band energies, 2 runs: 11 s (16 atoms, 98 k-points, bands at 1 k-point) and 91 s (32 atoms, 49 k-points, bands at 16 k-points, cell with vacuum) on 4 vCPUs (Intel Xeon).", "r²SCAN single point with band energies (144 atoms, 10 k-points, bands at 10 k-points, cell with vacuum): 3.2 min on 16 vCPUs (AMD EPYC).", "HSE06 single point with band energies (16 atoms, 98 k-points, bands at 1 k-point): 33 s on 16 vCPUs (Intel Xeon).", "HSE06 single point, 3 runs (cell with vacuum): from 14 s (16 atoms, 16 k-points) to 5.3 min (96 atoms, 3 k-points) on 16 vCPUs (Intel Xeon), summing to 10 min.", "Together these used 12 vCPU-hours.", "These runs were for 3 cuts of its faces together."]}}